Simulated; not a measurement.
{"formula": "TlBi(CO3)2", "space_group": "C2/c", "property": "band gap", "method": {"name": "HSE06, without phonons or spin–orbit coupling, but for the values that name the coupling", "program": "dft", "known_error": "In our tests on 56 compounds of Tl, Pb or Bi, HSE06 without spin–orbit coupling missed the measured gap by 0.5 eV on average, and was usually too wide."}, "notes": ["The change that spin–orbit coupling makes to the gap is from HSE06 made self-consistent with it.", "In our tests on 16 gaps under 4 eV, HSE06 with the coupling was 0.2 eV narrower than measured on average, and it can be 1 eV narrower in an ionic crystal.", "Coordinates of k are in the reciprocal axes of the conventional cell."], "structure": {"cell": {"a": 9.013, "b": 9.709, "c": 7.256, "beta": 113.35}, "sites": [["Tl", "4e", 0, 0.1174, 0.25], ["Bi", "4e", 0, 0.595, 0.25], ["C", "8f", 0.2262, 0.3869, 0.265], ["O", "8f", 0.0807, 0.3927, 0.1191], ["O", "8f", 0.1786, 0.2107, 0.717], ["O", "8f", 0.2402, 0.0116, 0.6091]], "relaxed_in": "r²SCAN", "starting_structure": "a calculated one from the Alexandria database"}, "values": {"band_gap_eV": 5.06, "gap_type": "direct", "valence_top_at": "zone-boundary point k = (0, 1, 0)", "conduction_bottom_at": "zone-boundary point k = (0, 1, 0)", "least_direct_gap_eV": 5.06, "band_gap_with_spin_orbit_eV": 4.2, "least_direct_gap_with_spin_orbit_eV": 4.2}, "ground_state": {"method": "r²SCAN", "program": "dft", "energy_above_hull_meV_per_atom": 5, "band_gap_eV": 4.26, "band_gap_with_spin_orbit_eV": 3.43, "magnetic_order": "none"}, "run_times": {"this_property": ["HSE06 single point with band energies, 2 runs (20 atoms): 19 s (12 k-points, bands at 1 k-point) and 20 s (18 k-points, bands at 7 k-points) on 16 vCPUs (Intel Xeon).", "HSE06+SOC single point with band energies (20 atoms, 12 k-points, bands at 1 k-point): 80 s on 16 vCPUs (Intel Xeon).", "Together these used 32 vCPU-minutes."]}}